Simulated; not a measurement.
{"formula": "Sc2MgRh4In", "space_group": "P4/mmm", "property": "phonon-limited electrical resistivity", "method": {"name": "Harmonic phonons and their coupling to the electrons by linear response in r²SCAN, without spin–orbit coupling, and then the Boltzmann equation, whose result our own script scales to the converged plasma energy", "program": "dft", "known_error": "In our tests it gave 0.35 to 1.6 times the measured resistivities of 37 compounds, and typically 0.85 times."}, "notes": ["The mesh of phonons stands for a supercell 13 Å wide. The electrons' smearing of 0.4 eV, with which the phonons were calculated, can hide a weak charge-density wave. For the sums over the Fermi surface, the phonons and their coupling were interpolated onto a much denser mesh.", "The resistivity that is given without an axis is the inverse of the conductivity's mean over directions, the mean free path is a mean too, and the plasma energy a root mean square.", "In our tests on 20 superconductors, λ in r²SCAN was typically 1.5 times the value inferred from experiment."], "caution": "Some of these results are doubtful; see the notes after them.", "structure": {"cell": {"a": 4.487, "c": 6.353}, "sites": [["Sc", "1a", 0, 0, 0], ["Sc", "1d", 0.5, 0.5, 0.5], ["Mg", "1b", 0, 0, 0.5], ["Rh", "4i", 0, 0.5, 0.2536], ["In", "1c", 0.5, 0.5, 0]], "relaxed_in": "r²SCAN", "starting_structure": "a calculated one from the Open Quantum Materials Database"}, "values": {"resistivity_300K_microohm_cm": 7.7, "resistivity_by_axis_300K_microohm_cm": {"a": 7.7, "c": 7.7}, "resistivity_rise_300K_percent_per_K": 0.37, "resistivity_77K_microohm_cm": 1.1, "resistivity_of_8nm_wire_along_best_of_three_axes_300K_microohm_cm": 23, "current_weighted_mean_free_path_300K_nm": 24, "drude_lifetime_300K_fs": 34, "electronic_thermal_conductivity_by_wiedemann_franz_300K_W_per_m_K": 95, "plasma_energy_eV": 4.3, "plasma_energy_by_axis_eV": {"a": 4.3, "c": 4.4}, "root_mean_square_fermi_speed_1e6_m_per_s": 0.6, "states_of_both_spins_at_fermi_level_per_eV_per_atom": 0.32, "electron_phonon_coupling_lambda": 0.12, "transport_electron_phonon_coupling": 0.13, "phonon_energy_below_which_half_of_the_transport_coupling_lies_meV": 17, "phonon_energy_below_which_half_of_the_resistivity_at_77K_lies_meV": 15}, "ground_state": {"method": "r²SCAN", "program": "dft", "energy_above_hull_meV_per_atom": 0, "magnetic_order": "none"}, "notes_on_the_results": {"notes": ["The density of states is averaged over much less than 0.1 eV, and a mean over that range differs from it.", "In μΩ cm, the resistivity is 1207 times the transport coupling, λ_tr, over the square of the plasma energy in eV, times 0.95 for how fully 300 K excites the phonons, and times 0.97 for the rest: the current favours the states that scatter least, and the bands change within kT of the Fermi level. The rise with temperature and the value at 77 K are by Ziman's formula, which at 77 K lay 10 to 80% above the full Boltzmann equation in our tests.", "The wire is a square one along c, the best of three directions at right angles, whose walls scatter every electron diffusely. Wires in other directions may differ: in our two tests on cubic metals, they gave up to 7% more in NiAl, and about twice as much in ReO₃.", "The mean free path isn't scaled to the converged plasma energy, and its convergence with the mesh for the Fermi surface wasn't checked. With an eighth of the points on the mesh for the Fermi surface, the resistivity comes out within 1%, and the wire's differs by 1%. The full mesh's density of states is within 3% of the converged one. The phonons' own mesh wasn't refined. At q = (0.5, 0, 0), q = (0.5, 0, 0.5), q = (0.5, 0.5, 0) and q = (0.5, 0.5, 0.5) in the reciprocal axes of the cell that is given, where a distortion would double the primitive cell, the phonons are merely interpolated, so an instability there could be missed."]}, "run_times": {"this_property": ["r²SCAN single point, 2 runs (8 atoms): 10 s (72 k-points) and 21 s (720 k-points) on 4 vCPUs (Intel Xeon).", "r²SCAN relaxation (8 atoms, 294 k-points, 4 steps): 20 s on 4 vCPUs (Intel Xeon).", "r²SCAN DFPT electron–phonon coupling with its ground state, Boltzmann resistivity and Eliashberg equations (8 atoms, 486 k-points, 18-point q-mesh, 9,216-point fine k- and q-mesh): 7.5 min on 60 vCPUs (Intel Xeon).", "Together these used 7.5 vCPU-hours."]}}